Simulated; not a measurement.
{"step": "NHN* → NH* + N*", "face": "Rh(211)", "about": "Part of a network of reactions for the thermal atomic layer deposition of Rh on itself. The slab was cut from the crystal at rev-vdW-DF2's lattice (a = 3.811 Å), and is 8.4 Å thick, with its lowest 50% of atoms held. It has (111) terraces three atoms wide, between (100) steps. In rev-vdW-DF2's tests of this slab with Cl, CO and an adatom, a finer k-mesh than the energies' moved an energy of adsorption by up to 0.02 eV (1.3%), a wider cell (where the site was the same) by 0.006 eV (0.4%), and more held layers by 0.03 eV (1.7%), where the percentages are of those energies' mean size. The clean slab has no moment in rev-vdW-DF2, but r²SCAN+rVV10 has a magnetic state that is 2 meV an atom lower, which isn't used.", "method": "Plane-wave PAW DFT in our DFT code. rev-vdW-DF2 made the structures and vibrations, from starts that learned potentials proposed, and r²SCAN+rVV10, optB88-vdW and RPBE are single points on those structures. optB88-vdW is close kin to rev-vdW-DF2, so their agreement shows little, and RPBE has no dispersion, so it binds large fragments too weakly. A star marks what is adsorbed. Each fragment is alone in its cell on a clean face, where a film that grows is crowded and rough. Energies are electronic, with no zero-point energy unless they say so. The slab is Rh72, with its lowest 36 atoms held, in a cell of 1.07 nm² by 22.5 Å, with a dipole correction. Its k-mesh is 2×2 shifted for structures and 3×3 for energies, which are extrapolated from a Gaussian smearing of 0.2 eV. Each energy had a search for lower electronic states. rev-vdW-DF2's also tested for a magnet, and the other methods have spin only where it found one. Wavenumbers are with the slab held still, so by the reduced mass the stretch of a bond to one of its atoms is too low, by up to about half where that atom is much the lighter. Reactants and products are each at their lowest found, and apart, from runs that aren't among those timed here. Atoms count as bonded within 1.22 times the sum of their covalent radii plus 0.1 Å, and hollows of different stacking aren't told apart.", "search": "The learned potential PET-MAD began 18 scans and 40 guesses with the bonds half made, and refined the lowest, which it also tried at 24 other places. Another learned potential climbed from 32 copies of the lowest tops. DFT tried 3 of the lowest paths, and a lower one may exist. Moves between sites and conformers are taken to be faster than the step. One calculator jumped between all these structures, which is the likely cause of any warning on its trajectory's energy.", "known_errors": ["Against 15 barriers of small molecules on Ru, Rh, Ir and NiAl, derived from measurements (three are those of functionals that match molecular beams, one of them RPBE), the mean absolute error was 0.41 eV (46% of the mean size) in rev-vdW-DF2, 0.50 (55%) in r²SCAN+rVV10, 0.35 (39%) in optB88-vdW and 0.16 (18%) in RPBE. On average rev-vdW-DF2 put the 7 from the gas 0.56 eV (77%) too low, the 5 splittings on the surface 0.29 eV (31%) too low and the 3 recombinations 0.28 eV (22%) too high. In rev-vdW-DF2, 29 differences between them of over 0.2 eV (0.87 on average) were 58% off, and 86% had the right sign. So rev-vdW-DF2 missed our pass mark (0.2 eV and 25%, with differences under 50% off and 85% right in sign). RPBE met it. Trends between faces are barely tested. No measured case had a halogen, a precursor or a large ligand, or was on Mo or a silicide.", "A random 162 steps were searched again on PET-MAD alone, about three times as hard and from another seed. In rev-vdW-DF2 its top was over 0.1 eV lower (about 14% of a typical barrier) in 24, and that much higher in 11. Only 10 of the lower ones were converged saddles that lead to the products, and those were at most 0.5 eV lower.", "As a test of the program alone, VASP made r²SCAN+rVV10 single points on the same structures for 1099 steps of smaller fragments without spin. Its barriers differed from our DFT code's by a mean 0.004 eV (0.6% of their mean size), and by at most 0.03."], "outcome": "The top is a saddle that was converged on DFT's forces, with a negative curvature along its mode. DFT relaxations from its two sides gave the structures before and after it. Those could stop at 0.05 eV/Å, so either may be a shelf and no true minimum.", "top_above_the_reactants_eV": {"rev-vdW-DF2": 0.48, "r²SCAN+rVV10": 0.52, "optB88-vdW": 0.46, "RPBE": 0.46, "range": "0.06 eV, 12% of their mean size (0.06 eV without RPBE)"}, "reaction_energy_eV": {"rev-vdW-DF2": -0.92, "r²SCAN+rVV10": -0.98, "optB88-vdW": -0.94, "RPBE": -1.03, "range": "0.11 eV, 11% of their mean size (0.06 eV without RPBE)", "signs": "agree"}, "rates": {"about": "By transition-state theory, at kT/h over the highest in free energy of the top and the two sides, with no tunnelling, diffusion or count of equivalent paths. Where two fragments meet, a constant is per site, and is to be multiplied by both coverages. The adsorbate's atoms vibrate harmonically on a rigid slab, with imaginary modes and those under 50 cm⁻¹ raised to that, which understates the entropy of what is loosely bound.", "°C": [200, 300, 400], "forward": {"rev-vdW-DF2_zero_point_change_to_the_top_eV": -0.06, "rev-vdW-DF2_prefactor_over_the_top_at_300_°C_per_s": "8.1e+12", "log10_rate_constant_per_s": {"rev-vdW-DF2": [8.4, 9.2, 9.8], "r²SCAN+rVV10": [8.0, 8.9, 9.5], "optB88-vdW": [8.6, 9.4, 10.0], "RPBE": [8.6, 9.4, 10.0], "range": [0.6, 0.5, 0.5], "range_without_RPBE": [0.6, 0.5, 0.5]}}, "backward": {"rev-vdW-DF2_zero_point_change_to_the_top_eV": -0.03, "rev-vdW-DF2_prefactor_over_the_top_at_300_°C_per_s": "8.3e+12", "log10_rate_constant_per_s": {"rev-vdW-DF2": [-1.8, 0.8, 2.7], "r²SCAN+rVV10": [-2.8, 0.0, 1.9], "optB88-vdW": [-1.8, 0.8, 2.7], "RPBE": [-2.8, 0.0, 2.0], "range": [1.0, 0.8, 0.8], "range_without_RPBE": [1.0, 0.8, 0.8]}}}, "in_rev-vdW-DF2": {"apart": {"NHN*": "N to 3 Rh; N to 2 Rh", "NH*": "N to 3 Rh", "N*": "N to 3 Rh"}, "along_the_path": {"before": {"eV_against_the_top_on_the_structures_mesh": -0.48, "parting_N1–N2_Å": 1.38, "bonded": "N to 3 Rh; N to 2 Rh"}, "top": {"eV_against_the_top_on_the_structures_mesh": 0.0, "parting_N1–N2_Å": 1.88, "bonded": "N to 3 Rh; N to 2 Rh"}, "after": {"eV_against_the_top_on_the_structures_mesh": -0.47, "parting_N1–N2_Å": 2.72, "bonded": "N to 3 Rh; N to 2 Rh"}}, "at_the_top": {"bonds_to_the_slab_Å": {"N1–Rh(s)": [1.95, 1.95, 1.96], "N2–Rh(s)": [1.95, 1.95]}, "own_bonds_Å": {"N2–H3": 1.03}, "bader_charge_e": -0.93, "bader_charges_e": {"N1": -0.6, "N2": -0.73, "H3": 0.4}, "work_function_eV": {"clean": 5.15, "with_it": 4.9}, "d_band_centre_of_the_bonded_atoms_when_clean_eV": -1.76, "largest_move_of_a_slab_atom_Å": 0.15, "wavenumbers_cm-1": "414i 402 420 464 485 528 726 751 3341", "structure_Å": "N1 0.00 0.00 0.00; N2 -1.00 -1.22 1.02; H3 -0.73 -0.89 1.95; Rh(s) -1.31 0.59 -1.32; Rh(s) 0.84 -1.17 -1.32; Rh(s) 1.19 1.45 -0.58; Rh(s) -2.72 -1.14 0.10; Rh(s) -0.57 -2.89 0.10"}}, "run_times": ["a search for a fragment's poses with the learned potential PET-MAD (75 atoms): 246 s on 16 vCPUs (Intel Xeon).", "a search for a step's saddles with the learned potential PET-MAD (75 atoms): 258 s on 16 vCPUs (Intel Xeon).", "rev-vdW-DF2 search for a saddle and its ends in our DFT code, with the learned potential PET-MAD choosing the steps, 2 runs (75 atoms): 658 to 1,044 s each on 16 vCPUs (Intel Xeon).", "rev-vdW-DF2 relaxation of a slab in our DFT code (72 atoms): 34 s on 16 vCPUs (AMD EPYC).", "rev-vdW-DF2 single point on a slab in our DFT code, with a search for lower electronic states, 3 runs (72 to 75 atoms): 15 to 287 s each on 16 vCPUs (AMD EPYC).", "r²SCAN+rVV10 single point on a slab in our DFT code, with a search for lower electronic states, 2 runs (72 to 75 atoms): 139 to 155 s each on 16 vCPUs (AMD EPYC).", "optB88-vdW single point on a slab in our DFT code, with a search for lower electronic states, 2 runs (72 to 75 atoms): 33 to 173 s each on 16 vCPUs (AMD EPYC, Intel Xeon).", "RPBE single point on a slab in our DFT code, with a search for lower electronic states, 2 runs (72 to 75 atoms): 38 to 48 s each on 16 vCPUs (AMD EPYC).", "searches for saddles and their ends with a learned potential, and not DFT (75 atoms): 11 s on one shared H100.", "rev-vdW-DF2 force constants of an adsorbate by finite differences in our DFT code (75 atoms): 243 s on 16 vCPUs (AMD EPYC)."]}